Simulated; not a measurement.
{"formula": "Mg4SnSe6", "space_group": "Cc", "property": "point defect", "of": {"defect": "Sn vacancy"}, "method": {"name": "r²SCAN+rVV10 supercell at one k-point, searched from several starting structures in PBEsol, corrected for its size, and set against HSE06's band edges", "program": "VASP 6.6.1, with our DFT code for the band edges and the permittivity, and pydefect 0.10.1 for the correction"}, "notes": ["Charges from +2 to −4 were calculated, in a supercell of 66 atoms whose images lie 12.8 Å apart. There, at one mean-value k-point, away from Γ, VASP relaxed 54 defect structures with PBEsol, and then, with r²SCAN+rVV10, the best at each charge that the defect held. A relaxation stops, often at its first step in the second functional, once it is predicted to gain under 4 meV more in the first or 8 meV in the second, and that gain is counted. One that runs out of steps may have up to 50 meV left. The size correction (after Kumagai and Oba) uses a static permittivity of 9.3 to 11.1 by axis.", "At a charge of −2 or above, the vacancy's holes can bond the anions around it in many ways. So further starting structures brought those anions together, or moved one towards the empty site. The most promising new structures, if any, were also relaxed in r²SCAN+rVV10, and count where it finds them clearly lower. A still lower one isn't ruled out.", "The remaining notes are on the crystal's structure and ground state.", "The gap in r²SCAN+rVV10 is typically 20 to 30% too narrow, by our tests."], "caution": "Some of these results are doubtful; see the notes after them.", "values": {"host_band_gap_eV": 2.68, "stable_charges": [2, 0, -2], "further_charges_may_be_stable": true, "transition_levels": [{"charges": "+2/0", "above_valence_band_eV": 0.79, "below_conduction_band_eV": 1.89}, {"charges": "0/-2", "above_valence_band_eV": 1.86, "below_conduction_band_eV": 0.82}], "formation_energy_with_fermi_level_at_valence_band_top_eV": {"+2": -0.97, "+1": -0.15, "0": 0.61, "-1": 2.51, "-2": 4.34, "-3": 7.13, "-4": 9.87}, "formation_energy_with_fermi_level_in_mid_gap_eV": 0.61, "growth_for_these_energies": {"favours_the_defect": "most", "chemical_potentials_from_elements_at_0_K_eV": {"Sn": -1.2}, "in_equilibrium_with": ["the phases into which the crystal would decompose, in its place", "solid MgSe from the Materials Project", "solid SnSe₂ from the Materials Project", "solid MgSe₂ from the Materials Project"]}, "opposite_growth": {"chemical_potentials_from_elements_at_0_K_eV": {"Sn": -0.58}, "in_equilibrium_with": ["the phases into which the crystal would decompose, in its place", "solid SnSe₂ from the Materials Project", "solid SnSe from the Materials Project"], "adds_to_formation_energy_eV": 0.61}, "capture_of_a_carrier": {"charge_before": -2, "captures": "hole", "zero_phonon_line_eV": 1.83, "relaxation_energy_eV": 0.45, "mean_phonon_energy_meV": 22, "huang_rhys_factor": 20.1, "classical_barrier_to_nonradiative_capture_eV": 1.08, "emission_peak_if_radiative_eV": 1.39, "emission_width_at_300_K_eV": 0.37}}, "structure": {"cell": {"a": 12.886, "b": 7.339, "c": 13.01, "beta": 108.16}, "sites": [["Mg", "4a", 0, 0.1007, 0], ["Mg", "4a", 0.1253, 0.1031, 0.7897], ["Mg", "4a", 0.152, 0.3814, 0.4848], ["Mg", "4a", 0.3499, 0.1494, 0.1223], ["Sn", "4a", 0.4153, 0.2772, 0.7435], ["Se", "4a", 0.0331, 0.2228, 0.5891], ["Se", "4a", 0.1172, 0.2661, 0.2883], ["Se", "4a", 0.1707, 0.266, 0.9825], ["Se", "4a", 0.3288, 0.0164, 0.8035], ["Se", "4a", 0.345, 0.2156, 0.5418], ["Se", "4a", 0.3928, 0.4018, 0.2919]], "relaxed_in": "r²SCAN+rVV10", "starting_structure": "a calculated one from the Alexandria database"}, "ground_state": {"method": "r²SCAN+rVV10", "program": "our DFT code", "energy_above_hull_meV_per_atom": 100, "magnetic_order": "none"}, "notes_on_the_results": {"notes": ["Aligned by the mean electrostatic potential, HSE06's valence-band top lies 0.32 eV below r²SCAN+rVV10's, and its conduction-band bottom 0.15 eV above r²SCAN+rVV10's, whose gap is 2.22 eV with the supercell's settings. These values leave out spin–orbit coupling, which narrows the ground state's gap by 0.07 eV. Unless it is said below, a deep level stays put while those edges move, so its depth changes by that edge's shift.", "The level (+2/0) takes more than one electron at once, but there the charge +1 lies 0.03 eV higher, so near that a negative U isn't shown. The level (0/−2) takes more than one electron at once, but there the charge −1 lies 0.03 eV higher, so near that a negative U isn't shown.", "At a charge of −2, one Mg atom nearby moves 1.2 Å towards the site, and then has 4 Se at 2.56 to 2.70 Å, while 2 other Mg atoms move 0.6 to 0.7 Å, and two Se have formed a bond of 2.40 Å. At a charge of 0, one Se atom nearby moves 1.0 Å towards the site, and then has 1 Se at 2.41 Å and 2 Mg at 2.56 to 2.59 Å, while 3 other Se atoms move 0.7 to 0.8 Å, and 4 atoms have between them formed 2 Se–Se bonds of 2.41 Å. At a charge of +2, one Se atom nearby moves 2.5 Å, into the empty site, and then has 3 Se at 2.37 to 2.88 Å.", "At a charge of −4 it or the atoms near it can rearrange, but the best such structure that was found misses being stable by 0.17 eV where it comes nearest: one Mg atom nearby moves 1.4 Å towards the site, and then has 4 Se at 2.51 to 2.85 Å, while one other Mg atom moves 1.0 Å towards the site.", "These energies put the crystal 100 meV per atom above its competing phases of other formulas, so it is taken as level with them, which narrows the chemical potentials' range or fixes them.", "At a charge of −2 the defect can capture a hole from the valence-band top, which frees 1.83 eV. The atoms then move, by 5.6 amu^½ Å in mass-weighted distance, and give 0.45 eV to phonons, so the emission peaks at 1.39 eV. Of that relaxation, 0.12 eV is the correction for the cell's size, mostly for the ions' polarisation beyond it. The motion and its forces are only those within the cell. By the forces that set off that motion, the phonons' mean energy is 22 meV, and so the Huang–Rhys factor is 20. That makes the band 0.23 eV wide at half its height in the cold, and 0.37 eV at 300 K. The two states' parabolas cross 1.1 eV up, which is the classical barrier to capture without light. Any error in HSE06's gap passes into these energies. This capture is at the level (−1/−2), 1.83 eV above the valence-band top and 0.85 eV below the conduction-band bottom. That isn't among the levels above, since the state at a charge of −1 misses being stable by 0.03 eV where it comes nearest. In that state, with one unpaired electron and 85% of the atoms' spin on two Se, one Mg atom nearby moves 1.2 Å towards the site, and then has 4 Se at 2.61 to 2.70 Å, while 3 other Mg atoms move 0.6 to 0.7 Å, and two Se have formed a bond of 2.41 Å. Stiff modes rule the phonons' mean energy, so the Huang–Rhys factor is a lower bound. The hole is taken from its band's edge, though by this method it first traps itself in this crystal, by 0.31 eV, which would lower the zero-phonon line by as much. In our tests in GaN, this method's emission peaks were 0.15 to 0.9 eV too low.", "With the Fermi level at the conduction-band bottom, Mg on Sn's site and a distant vacancy of Mg together cost 1.5 eV less, so there this vacancy may turn into such a pair.", "With the Fermi level less than 0.48 eV above the valence-band top, or less than 0.51 eV below the conduction-band bottom, its energy is below zero, so it would form until it had pushed the Fermi level back. No growth is in equilibrium with so unstable a crystal. Its own atoms' chemical potentials are on average 0.10 eV higher than those that are used, and one element's may be many times that, which would shift the formation energies, but not the levels.", "The size correction reaches 3.1 eV, so the energy at a charge of −3 and −4 is less sure. At a charge of +2 it has in effect become Se on Sn's site beside a vacancy of Se. No barrier to that change was calculated, so a plain vacancy may persist, with other levels. Only the nearest neighbours are listed, so longer bonds may be left out. HSE06 often makes so wide a gap too narrow, by a few tenths of an eV or, in the widest, by over 2 eV, so levels may lie further from one edge or both than is given, and one just inside the true gap may be missed. The edges' error also passes into the formation energies of charged states, and of those with a shallow or localised carrier."], "on_the_method": {"known_error": "This sort of defect wasn't checked systematically, but donors' levels deeper than 0.1 eV were 0.4 eV from measured ones on average, and anion vacancies' 0.6 eV; formation energies were 0.5 eV off for Schottky and Frenkel pairs, nearly all in halides, and a like calculation of neutral oxygen vacancies was 0.8 eV off."}}, "run_times": {"this_property": ["Our DFT code, r²SCAN single point (22 atoms, 18 k-points): 14 s on 4 vCPUs (AMD EPYC).", "Our DFT code, r²SCAN single point (22 atoms, 64 k-points): 22 s on 16 vCPUs (Intel Xeon).", "Our DFT code, r²SCAN single point with band energies, 4 runs (22 atoms): from 17 s (32 k-points, bands at 4 k-points) to 44 s (18 k-points, bands at 61 k-points) on 16 vCPUs (Intel Xeon), summing to 1.9 min.", "Our DFT code, HSE06 single point with band energies (22 atoms, 18 k-points, bands at 1 k-point): 2.5 min on 32 vCPUs (Intel Xeon).", "Our DFT code, r²SCAN DFPT Γ-point phonons, permittivity and Born charges with their ground state (22 atoms, 30 k-points, further k-points of its own for the field's response): 5.4 min on 16 vCPUs (Intel Xeon).", "pydefect, finite-size charge corrections, 49 runs: 2 to 4 s each on 4 vCPUs, summing to 2.0 min.", "Its runs, timed or not, include those on the perfect crystal, and any on an element, but not those behind its hull of competing phases."]}}